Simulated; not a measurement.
{"formula": "RbPaWO6", "space_group": "Imma", "property": "spin–orbit splittings at the band edges", "method": {"name": "r²SCAN with spin–orbit coupling", "program": "dft", "known_error": "In our tests on 11 semiconductors with no atom heavier than tellurium, r²SCAN's split-off energies were typically 5% under the measured ones (in Carrier and Wei, arXiv:cond-mat/0403409), while its gaps are usually too narrow, and its spin splittings have had only one test against measurement (Sakano et al., arXiv:1205.3005)."}, "notes": ["The bands, and so the gap, were made self-consistent with spin–orbit coupling, with no atom moved.", "The crystal has an inversion, which with time reversal keeps every level twofold, so no band's spins are split.", "Coordinates of k are in the reciprocal axes of the conventional cell.", "The remaining notes are on the crystal's structure and ground state.", "Few compounds of Pa have been made, so a missing competing phase is likelier than usual.", "Where empty 5f levels set the gap, that in r²SCAN can be far narrower than a hybrid functional's, and we haven't tested it against measurement.", "With spin–orbit coupling a gap in r²SCAN is usually too narrow, so it needn't be nearer the real one than the gap without."], "values": {"r²SCAN_gap_without_the_coupling_eV": 2.36, "r²SCAN_gap_with_the_coupling_eV": 2.1, "valence_top_at": "zone-boundary point k = (0, 0, 1)", "conduction_bottom_at": "zone-boundary point k = (0, 0, 1)", "valence_spin_splitting_meV": 0, "valence_spin_splitting_coefficient_α_eV_Å": 0, "conduction_spin_splitting_meV": 0, "conduction_spin_splitting_coefficient_α_eV_Å": 0}, "structure": {"cell": {"a": 7.458, "b": 7.901, "c": 10.772}, "sites": [["Rb", "4e", 0, 0.25, 0.5952], ["Pa", "4a", 0, 0, 0], ["W", "4c", 0.25, 0.25, 0.25], ["O", "4e", 0, 0.25, 0.2905], ["O", "4e", 0, 0.25, 0.9228], ["O", "16j", 0.2115, 0.079, 0.128]], "relaxed_in": "r²SCAN", "starting_structure": "a calculated one from the Alexandria database"}, "ground_state": {"method": "r²SCAN", "program": "dft", "energy_above_hull_meV_per_atom": 60, "magnetic_order": "none"}, "notes_on_the_results": {"notes": ["Without the coupling, the valence edge at the zone-boundary point k = (0, 0, 1) has three levels within 220 meV. With it, the second pair of levels there lies 262 meV lower than the first, and the third 472 meV lower. The closest fit to one threefold level has a split-off energy of 332 meV, with the reverse of the coupling's sign in p orbitals. That doesn't count as a value, since the fit misses one of the levels by 46 meV.", "Without the coupling, the conduction edge isn't a threefold level that lies clear of the other bands, so it gets no split-off energy."]}, "run_times": {"this_property": ["r²SCAN+SOC single point with band energies (18 atoms, 3×3×3 k-mesh, with a search for the band edges over many further k-points): 7 s on 16 vCPUs (AMD EPYC)."]}}